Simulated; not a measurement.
{"formula": "GdPuO4", "space_group": "I4_1/amd", "property": "magnetic ground state among collinear orders", "method": {"name": "r²SCAN", "program": "dft", "known_error": "On compounds of Ce, Yb and the actinides in our tests, it told rightly whether a magnet has a net moment or is an antiferromagnet in 29 of 41, and gave moments to 30 of 43 that have no magnetic order."}, "notes": ["The moments are spins alone, and a site's is that within a sphere whose radius is about 0.4 of its atom's shortest bond.", "The values with spin–orbit coupling rest on a further run, with no atom moved and the spins started along c. All the others leave it out. A small change in an actinide's spin doesn't show that the coupling matters little.", "A partly filled 5f shell has several states in r²SCAN, and a calculation can end in one that is up to 0.1 eV per atom above the lowest, with another gap and another ranking of the magnetic orders.", "The moments on plutonium are the spins alone, without the orbital moment, which opposes the spin and is usually as large or larger. The real moments on plutonium, and their order, may be quite different, or they may vanish.", "r²SCAN puts the filled 5f levels of plutonium too high and the empty ones too low, so the real gap may be much wider than r²SCAN's, as it was by 1.5 to 2 eV in our tests of three dioxides."], "caution": "Some of these results are doubtful; see the notes after them.", "values": {"magnetic_order": "ferromagnetic", "kind_of_order_is_decided_in_this_method": true, "net_moment_μB_per_formula_unit": 10.0, "magnetisation_T": 1.52, "site_moments_μB": {"Gd": 6.87, "Pu": 2.96, "O": -0.07}, "with_spin_orbit": {"sizes_of_spin_moments_μB": {"Gd": 6.84, "Pu": 2.79}, "net_spin_moment_μB_per_formula_unit": 9.84}, "without_it_on_the_same_k_points": {"sizes_of_spin_moments_μB": {"Gd": 6.87, "Pu": 2.96}, "net_spin_moment_μB_per_formula_unit": 10.0}, "list_of_orders": [{"order": "parallel spins", "energy_meV_per_magnetic_atom": 0}, {"order": "spins opposed in 1/4 of the Pu–Pu pairs at 3.78 Å, half at 6.57 Å and 1/4 of the Gd–Pu pairs at 3.78 Å", "energy_meV_per_magnetic_atom": 6.3}, {"order": "spins opposed in 1/4 of the Pu–Pu pairs at 3.78 Å, 3/4 at 6.57 Å and 1/4 of the Gd–Pu pairs at 3.78 Å", "energy_meV_per_magnetic_atom": 7.5}, {"order": "Gd opposed to Pu (spins opposed in none of the Pu–Pu pairs at 3.78 Å, none at 6.57 Å and all of the Gd–Pu pairs at 3.78 Å)", "energy_meV_per_magnetic_atom": 12.1}, {"order": "spins opposed in all of the Pu–Pu pairs at 3.78 Å, all at 6.57 Å and none of the Gd–Pu pairs at 3.78 Å", "energy_meV_per_magnetic_atom": 18.7}]}, "structure": {"origin_choice": 2, "cell": {"a": 5.373, "c": 10.633}, "sites": [["Gd", "4a", 0, 0.75, 0.125], ["Pu", "4b", 0, 0.25, 0.375], ["O", "16f", 0.2665, 0, 0]], "relaxed_in": "r²SCAN", "starting_structure": "a guess, made by putting other elements into another crystal's structure, and relaxing or resizing it with learned potentials"}, "ground_state": {"method": "r²SCAN", "program": "dft", "energy_above_hull_meV_per_atom": 0}, "notes_on_the_results": {"notes": ["By their coarse meshes of k-points, the list's energies can be several meV off.", "This is the lowest state found from 13 collinear starts. The list's distances and energies, per Gd or Pu atom, are from rougher runs with fewer k-points, on the structure relaxed from parallel spins. With the full k-points, and relaxed only where that promised a gain, the best other state of short period (spins opposed in 1/4 of the Pu–Pu pairs at 3.78 Å, 3/4 at 6.57 Å and 1/4 of Gd–Pu at 3.78 Å) lies 7.5 meV per Gd or Pu atom higher. An order that turns over less often, as with two layers up and two down, or unevenly, as with one spin in four, lies closer to parallel spins, at +6.3 meV per Gd or Pu atom with the full k-points, but isn't counted as the best other state. The gap depends on the magnetic order: on the k-points of the final runs in r²SCAN, an order with opposed spins at +7.5 meV per Gd or Pu atom has a gap about 0.4 eV wider than the given order's. The list leaves out further states, from +10.3 up."]}}